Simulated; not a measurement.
{"material": "amorphous Al₆₂Hf₂₄Sc₁₄ oxide", "nominal_atomic_percent": {"Al": 23.66, "Hf": 9.16, "O": 61.83, "Sc": 5.34}, "how_its_cells_were_made": "The learned potential PET-MAD-S 1.6 cooled 6 melts of about 99 atoms (starting temperature 3700 to 4200 K) at 82 to 93 K/ps, with its pressure corrected to DFT's, to 45% of their starting temperature, and then to 300 K in a few ps. VASP, in r²SCAN+rVV10 without spin, then relaxed each glass's atoms and volume at 0 K. Springs kept the hot anions from pairing. So fast a quench leaves more disorder than a real glass has, and the composition may really crystallise or unmix.", "cell": "Number 2 of 6. One cell's values scatter about the glass's.", "atoms_in_the_cell": {"Al": 24, "Hf": 9, "O": 63, "Sc": 6}, "structure": {"method": "A learned potential's quench, last relaxed in r²SCAN+rVV10 by our DFT code.", "cubic_cell_side_angstrom": 10.426, "positions_angstrom": {"Al": [[2.41, 0.36, 5.86], [7.76, 8.49, 9.15], [0.42, 0.21, 3.88], [5.44, 0.08, 9.64], [6.45, 4.96, 2.17], [8.41, 0.93, 10.36], [8.32, 8.96, 1.86], [6.68, 2.01, 1.61], [1.38, 5.5, 4.43], [8.34, 0.87, 3.57], [6.98, 7.42, 3.87], [8.18, 5.43, 10.08], [2.83, 1.42, 2.26], [5.73, 4.17, 7.74], [4.4, 3.19, 0.22], [2.41, 8.26, 4.5], [2.64, 5.98, 10.22], [9.0, 5.51, 4.44], [2.12, 4.1, 1.83], [2.41, 4.65, 7.35], [0.63, 10.17, 0.86], [2.88, 8.37, 1.53], [3.54, 2.13, 7.93], [3.75, 2.62, 4.49]], "Hf": [[9.6, 3.54, 2.07], [2.85, 9.35, 8.85], [5.6, 7.72, 1.19], [0.07, 6.92, 2.07], [10.3, 0.11, 8.17], [10.25, 2.84, 5.44], [5.57, 8.72, 6.88], [5.26, 10.01, 3.94], [7.5, 1.02, 7.06]], "O": [[2.12, 5.9, 8.55], [6.54, 10.01, 8.32], [5.68, 3.48, 1.49], [4.75, 3.15, 8.93], [7.19, 8.6, 0.43], [8.47, 0.32, 1.69], [3.22, 4.48, 0.51], [9.25, 9.82, 3.98], [0.03, 6.7, 4.28], [6.63, 1.34, 3.26], [1.94, 0.28, 7.55], [8.47, 7.31, 2.68], [2.18, 9.47, 0.38], [6.47, 1.04, 0.19], [7.75, 4.45, 3.34], [6.97, 7.65, 7.73], [7.06, 4.86, 8.72], [1.09, 9.3, 5.13], [1.13, 6.7, 0.34], [3.71, 7.02, 0.7], [8.29, 1.8, 5.29], [6.74, 8.96, 2.94], [9.02, 9.93, 6.77], [8.47, 1.65, 8.71], [6.31, 2.64, 6.89], [5.75, 6.32, 3.07], [1.24, 1.36, 4.97], [9.91, 6.94, 6.98], [4.01, 1.11, 3.54], [0.15, 1.02, 10.12], [8.81, 4.39, 5.86], [4.72, 9.03, 10.17], [6.18, 10.35, 5.73], [3.6, 1.75, 0.77], [5.6, 7.82, 5.07], [2.78, 6.58, 4.95], [1.45, 4.36, 5.85], [1.36, 0.43, 2.36], [4.98, 3.86, 4.4], [0.79, 3.32, 0.97], [4.11, 4.76, 6.96], [4.09, 0.6, 8.64], [9.71, 4.73, 9.04], [9.8, 1.89, 3.4], [6.67, 5.92, 0.71], [10.07, 8.78, 1.35], [9.3, 5.33, 1.21], [8.23, 2.66, 0.94], [4.29, 8.88, 2.47], [10.41, 2.1, 7.28], [0.88, 8.77, 8.62], [3.55, 9.53, 5.14], [3.52, 1.87, 6.11], [1.68, 5.53, 2.66], [2.14, 3.17, 8.34], [8.9, 9.77, 9.5], [2.6, 3.02, 3.12], [3.85, 8.2, 7.63], [10.31, 4.32, 3.87], [8.07, 6.89, 5.15], [1.77, 8.12, 2.84], [8.7, 7.0, 9.41], [6.39, 5.17, 6.22]], "Sc": [[0.21, 6.81, 8.83], [6.93, 3.49, 5.15], [9.67, 8.3, 5.57], [4.72, 5.76, 5.21], [0.22, 3.03, 9.16], [8.09, 5.92, 7.24]]}}, "density": {"method": "The volume that VASP's r²SCAN+rVV10 gave after the learned potential's quench.", "known_error": "It was 4% from the measured density (root mean square) in 45 oxide glasses and dense films.", "g_per_cm3": 5.17}, "thermal_conductivity": {"method": "Calculated by the harmonic theory of Allen and Feldman, in r²SCAN+rVV10 without spin, by our plane-wave PAW DFT code. That relaxed the cell's atoms again at its volume, to 0.003 eV/Å, and found its force constants by perturbation theory, at 500 eV and Γ. They were interpolated to 4×4×4 wavevectors, with the long-ranged forces of the Born charges. A mode's diffusivity sums its couplings to the others by the heat flux, and we gave that sum's delta function a Gaussian's standard deviation of 1.3 meV, which is four spacings of the lower half of the modes. The modes have Bose–Einstein statistics, and the structure is frozen at every temperature. Anharmonicity, the long free paths of sound waves, any electrons' heat and a film's interfaces are left out.", "known_error": "It usually reads low, and it failed its check on films. For about 55 bulk oxide glasses at room temperature, it gave a median 0.8 of the measured value, and 0.65 to 1.1 for eight in ten. About a quarter of those were measured as diffusivities, which we multiplied by our own heat capacities. For 19 oxide and nitride films the median was 0.8 too, but that range was 0.5 to 1.6, and it predicted the changes between one laboratory's films no better than assuming none. In–Zn and In–Ga–Zn oxides read 0.45 to 0.75, and no oxide of Hf or Zr could be checked. Other temperatures are nearly unchecked, and the cold values can be much lower still, as Si₃N₄'s was at 100 K.", "at_300_k_w_per_m_k": 1.13, "along_x_y_and_z_at_300_k_w_per_m_k": [1.17, 1.09, 1.13], "by_temperature_w_per_m_k": {"100 K": 0.447, "150 K": 0.696, "200 K": 0.887, "250 K": 1.03, "300 K": 1.13, "400 K": 1.26, "500 K": 1.34, "600 K": 1.38}}, "dielectric_response": {"method": "Perturbation theory in r²SCAN+rVV10 by our DFT code, on a shifted 2×2×2 mesh, with the ions' part from the harmonic modes at Γ. One soft mode can dominate that part in a cell.", "known_error": "These weren't themselves checked against measurements. In 356 oxide cells both constants were a median 2% above those of a method in VASP, whose static constant erred by about 25% against measured oxides. That one was 1.6 to 1.8 times too high for five of nine films with much La or Zr, and only 0.4 to 0.6 of the four highest measured constants, those of Nb₂O₅, SrTa₂O₆, LaLuO₃ and a bismuth borate.", "electronic_dielectric_constant": 3.52, "static_dielectric_constant": 14.0, "mean_born_charges_e": {"Al": 2.9, "Hf": 4.67, "O": -2.12, "Sc": 3.68}}, "run_times": ["r²SCAN+rVV10 relaxation, perturbation theory with a field and Allen–Feldman sums in our DFT code (102 atoms): 518 s on 16 vCPUs (AMD EPYC)."]}